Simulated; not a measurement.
{"property": "binding of a point defect to a dislocation", "host": "ZnTe", "host_structure": "zinc-blende", "dislocation": "perfect screw dislocation", "burgers_vector": "1/2⟨110⟩, 4.32 Å long", "line": "⟨110⟩", "form": "another bonding, which relaxed from the start 'glide set, reconstructed with a double period'", "defect": "interstitial Cu", "series": ["Interstitials at the perfect screw dislocation (glide set) in ZnTe, by defect", "Interstitial Cu at the dislocations of ZnTe, by dislocation"], "definition": "The defect's energy in the perfect crystal less that at its best place found at the core, each over the same cell without it, so that a positive value means attraction. The defect is defined by the atoms added and removed, and may take any shape. The main value has the Fermi level at the middle of each method's own gap, and on each side the charge that HSE06 makes stable there, among those found. The cores' own bands keep their filling.", "cell": "A periodic cell of 576 atoms, 17.3 Å long along the line, has two straight dislocations of opposite sign. Each lies 21 Å from the nearest other, and the cell was strained to cancel its mean stress, except along the line. They were begun undissociated, and the cell is too small for widely split partials. One dislocation takes the defect.", "method": "Plane-wave PAW DFT in our DFT code, at 0 K, with no vibrations or spin–orbit coupling. Every run has a cutoff of 330 eV (the middle of its fade, and below the program's default for many elements), with our DFT code's larger frozen core for Te, and Gaussian smearing of 0.01 eV. r²SCAN relaxed the structures, at its own lattice. The values in HSE06 and a dielectric-dependent r²SCAN hybrid (12.7% exact exchange, which is 1/ε∞ in r²SCAN) are single points on those. Each supercell's energy follows our DFT code's search for lower electronic states, magnetic ones included. The reference is a perfect supercell of 576 atoms with the same length along the line. Forces are under 0.02 eV/Å, at the k-point (¼, ¼, ¼). Charged cells have Kumagai and Oba's correction, with r²SCAN's static permittivity (a mean of 10.5), and the two cells are aligned by the potential at the atoms farthest from the cores. A charge counts only where our own test finds its carriers bound to the defect, and not spread through the cell or along a core. A carrier that only a hybrid's own relaxation would trap is missed.", "search": "At the core the learned potential PET-MAD made 96 relaxations, from unlike hollows and other places and from random leaps. At each charge of the main search another learned potential relaxed 76 starts. In 176 more in all, the interstitial had changed places with a near atom. DFT relaxed 33 structures: the lowest of those, and at other charges its own lowest and some with a bond opened. The perfect crystal was searched likewise, with 15 in DFT.", "known_errors": "This kind of calculation missed its small check against measurements. In Si, r²SCAN binds neutral O 44% and neutral B 90% more strongly than measured, and neutral Au 53% more weakly, though measurements average over sites. A weaker check of sites, mostly against images of nitride alloys, passed with 9 of 10: in eight cases in GaN, AlN and diamond (four from one experiment) r²SCAN puts the solute on the observed side of the core, as its size alone would, and in GaN it picks the dislocation that gathers more Al, but not the one that gathers more Mg. Binding energies in other hosts, and the charge levels, are unchecked. In 15 repeats, a cell with 1.8 times the atoms changed r²SCAN's binding by 0.025 eV (3%) on average, and by up to 0.08 eV (20%) for a charged dopant in GaAs. In 5, a longer line changed it by 0.016 eV (1%) on average. In 29 random cases, two searches from different seeds, one twice as wide and neither with exchanges of atoms, gave main values within 0.05 eV in 25. For a vacancy and an interstitial in SiC they differed by 0.6 and 0.7 eV (19 and 66%). In 6 cases the energy at some charge differed by over 0.1 eV, so the other charges and the levels are less sure. On 67 bindings in 14 semiconductors, r²SCAN in VASP differed by 0.024 eV (2%) on average, and at most by 0.18 eV (43%), for Cu in InP. That leaves out five in which VASP ended in another spin state, and those in which it gave no value. In 58 tests of r²SCAN, PBEsol and RPBE on small cells, these settings gave forces within 0.5% of those at 600 eV with the default cores.", "charge": {"at_the_core": 1, "in_the_perfect_crystal": 1}, "binding_energy_eV": {"r²SCAN": 0.93, "HSE06": 0.89, "dielectric-dependent r²SCAN hybrid": 0.92}, "agreement": "All find attraction. They span 0.04 eV, or 4% of their mean size.", "by_charge": {"+3": {"r²SCAN at the core": "leaves holes in a band", "r²SCAN in the perfect crystal": "leaves holes in a band"}, "+1": {"r²SCAN at the core": "1 Zn + 4 Te at 2.44–2.72 Å, 0.0 μB", "r²SCAN in the perfect crystal": "3 Te + 3 Zn at 2.59–2.63 Å, 0.0 μB", "binding_eV": {"r²SCAN": 0.93, "HSE06": 0.89}}, "0": {"r²SCAN at the core": "3 Zn + 2 Te at 2.46–3.00 Å, 1.0 μB", "r²SCAN in the perfect crystal": "1 Zn + 4 Te at 2.43–2.67 Å, 1.0 μB", "binding_eV": {"r²SCAN": 1.48, "HSE06": 1.37}}, "−1": {"r²SCAN at the core": "3 Zn + 2 Te at 2.41–2.70 Å, 0.0 μB", "r²SCAN in the perfect crystal": "1 Zn + 4 Te at 2.50–2.66 Å, 0.0 μB", "binding_eV": {"r²SCAN": 2.01, "HSE06": 1.95}}, "−2": {"r²SCAN at the core": "4 Te at 2.55–2.59 Å, 1.0 μB, but not stable while the clean core is neutral, so the core itself may hold these carriers", "r²SCAN in the perfect crystal": "not calculated"}, "−3": {"r²SCAN at the core": "4 Te at 2.56–2.59 Å, 0.0 μB, but not stable while the clean core is neutral, so the core itself may hold these carriers", "r²SCAN in the perfect crystal": "not calculated"}}, "charge_levels": {"about": "Transitions between the charges that count, in eV above the perfect crystal's valence edge, so with no shallow, hydrogen-like ones. HSE06 has only the charges that r²SCAN makes stable, or nearly so, in or near its gap, at the core or in the crystal. The core's are given only within the window in which the clean core stays neutral, as judged by the clean array's bands and by opening or forming a bond to trap two carriers, with like trials of one. Here it's narrowed by a deeper trap, which separate runs found by relaxing a guest's charged form without the guest.", "r²SCAN": {"crystal's_gap": 1.8, "in_the_perfect_crystal": {"+1/−1": 1.57}, "window": [0.12, 1.45], "at_the_core": {"+1/−1": 1.03}, "binding_eV_with_the_Fermi_level_at_the_window's_ends": [0.93, 1.77]}, "HSE06": {"crystal's_gap": 2.24, "in_the_perfect_crystal": {"+1/−1": 1.93}, "window": [0.3, 1.84], "at_the_core": {"+1/−1": 1.4}, "binding_eV_with_the_Fermi_level_at_the_window's_ends": [0.89, 1.77]}}, "by_place": {"about": "r²SCAN's binding at each unlike place that it relaxed, with the charge +1 there and in the perfect crystal.", "columns": ["x from the core's middle (Å)", "y", "the clean site's volume (% over the crystal's)", "nearest atoms", "binding (eV)"], "rows": [[2.1, 0.3, 3.5, "1 Zn + 4 Te at 2.44–2.72 Å", 0.93], [4.1, -1.0, -0.7, "2 Te + 2 Zn at 2.44–2.94 Å", 0.92], [3.5, -0.8, 1.0, "1 Zn + 3 Te at 2.41–2.66 Å", 0.89], [1.9, 0.3, 3.5, "1 Zn + 4 Te at 2.40–2.86 Å", 0.87], [0.9, -0.6, 5.9, "2 Te + 2 Zn at 2.44–2.74 Å", 0.78], [5.4, -0.6, -0.9, "3 Te + 2 Zn at 2.50–2.71 Å", 0.64]]}, "structures_in_r²SCAN": {"about": "Of the main states. Atoms are given in Å from the guest, with z along the line, and at the core y normal to {111}. The crystal's nearest neighbours are 2.65 Å apart. An interstitial's clean site is the six nearest atoms of the clean cell. A Löwdin charge depends on its basis, and suits only a comparison of the two places.", "clean_core": {"period_ang": 4.32, "in_8.65_ang_of_line": {"rings_of_3_4_5_or_7_atoms": {}, "atoms_without_their_four_usual_neighbours": {"Te bonded to 3 Zn": 2, "Zn bonded to 3 Te": 2}}, "shortest_and_longest_bonds_ang": {"Zn–Te": [2.5, 2.8]}, "least_and_greatest_bond_angle_deg": [86, 134]}, "at_the_core": {"ang_from_the_core's_middle": 2.1, "clean_site's_Voronoi_volume_percent_over_the_crystal's": 3.5, "electron's_potential_energy_at_the_clean_site_over_the_far_atoms'_eV": 0.25, "nearest_atoms": "1 Zn + 4 Te at 2.44–2.72 Å", "host_atoms_that_moved_over_0.3_bonds": 3, "Lowdin_charge_e": 0.56, "moment_added_to_the_cell_muB": 0.0, "charge_correction_eV": 0.06, "atoms": ["Cu 0.00 0.00 0.00", "Zn 1.67 -0.92 -1.52", "Te 0.58 2.51 -0.16", "Te -1.27 -0.95 2.05", "Te -1.15 -0.98 -2.19", "Te 2.27 -1.18 0.92", "Zn -3.29 0.27 -1.57", "Zn -0.60 3.55 2.01", "Zn 0.06 -0.02 4.13", "Zn -0.59 3.53 -2.26", "Zn -3.40 0.27 2.68", "Zn -1.46 -3.61 2.08", "Zn 2.32 -3.76 0.34", "Zn -1.44 -3.65 -2.25", "Zn 0.00 -0.06 -4.53", "Te -0.21 -4.54 -0.04", "Zn 3.11 3.35 -0.52", "Te -3.16 2.81 -1.86", "Te 2.37 -1.17 -3.91"]}, "in_the_perfect_crystal": {"nearest_atoms": "3 Te + 3 Zn at 2.59–2.63 Å", "host_atoms_that_moved_over_0.3_bonds": 0, "Lowdin_charge_e": 0.51, "moment_added_to_the_cell_muB": 0.0, "charge_correction_eV": 0.06, "atoms": ["Cu 0.00 0.00 0.00", "Te 1.97 1.33 -1.04", "Te -0.60 -2.30 -1.04", "Te -1.88 1.33 1.18", "Zn 1.98 -1.40 -1.02", "Zn 0.70 2.23 1.21", "Zn -1.87 -1.40 1.21", "Te -1.83 1.29 -3.16", "Zn 0.65 2.20 -3.21", "Zn -1.86 -1.35 -3.21", "Zn -3.11 2.20 -1.04", "Te 1.93 1.29 3.34", "Te -0.57 -2.25 3.34", "Te 3.18 -2.25 1.17", "Zn 1.93 -1.36 3.34"]}}, "run_times": ["r²SCAN relaxation of the host alone in the dipole's cell, with a search for lower electronic states, in our DFT code (576 atoms): 56 s on one H100.", "a search of a defect's sites and shapes, with the learned potential PET-MAD, 2 runs (576 atoms): 294 to 738 s each on 16 vCPUs (AMD EPYC, AMD EPYC 9755).", "r²SCAN relaxation of the defect in the dipole's cell, with a search for lower electronic states, in our DFT code, 33 runs (577 atoms): 70 to 207 s each on one H100.", "relaxations with a learned potential, and not DFT, 16 runs (577 atoms): 5 to 35 s each on one shared H100.", "r²SCAN relaxation of the host after the guest has left, in the dipole's cell, with a search for lower electronic states, in our DFT code, 8 runs (576 atoms): 62 to 101 s each on one H100.", "HSE06 single point of the defect in the dipole's cell, with a search for lower electronic states, in our DFT code, 4 runs (577 atoms): 165 to 171 s each on one H100.", "HSE06 single point of the host alone in the dipole's cell, with a search for lower electronic states, in our DFT code (576 atoms): 124 s on one H100.", "r²SCAN relaxation of carriers that the clean core traps, in the dipole's cell, with a search for lower electronic states, in our DFT code, 8 runs (576 atoms): 65 to 171 s each on one H100.", "HSE06 single point of carriers that the clean core traps, in the dipole's cell, with a search for lower electronic states, in our DFT code (576 atoms): 128 s on one H100.", "dielectric-dependent r²SCAN hybrid single point of the defect in the dipole's cell, with a search for lower electronic states, in our DFT code (577 atoms): 213 s on one H100.", "dielectric-dependent r²SCAN hybrid single point of the host alone in the dipole's cell, with a search for lower electronic states, in our DFT code (576 atoms): 191 s on one H100.", "r²SCAN relaxation of the host alone in the perfect supercell, with a search for lower electronic states, in our DFT code (576 atoms): 49 s on one H100.", "r²SCAN relaxation of the defect in the perfect supercell, with a search for lower electronic states, in our DFT code, 15 runs (577 atoms): 69 to 199 s each on one H100.", "HSE06 single point of the defect in the perfect supercell, with a search for lower electronic states, in our DFT code, 3 runs (577 atoms): 154 to 155 s each on one H100.", "HSE06 single point of the host alone in the perfect supercell, with a search for lower electronic states, in our DFT code (576 atoms): 127 s on one H100.", "dielectric-dependent r²SCAN hybrid single point of the defect in the perfect supercell, with a search for lower electronic states, in our DFT code (577 atoms): 204 s on one H100.", "dielectric-dependent r²SCAN hybrid single point of the host alone in the perfect supercell, with a search for lower electronic states, in our DFT code (576 atoms): 191 s on one H100."]}